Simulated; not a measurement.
{"formula": "GaMo4Te4S4", "space_group": "F-43m", "property": "refractive index and optical absorption", "method": {"name": "r²SCAN by independent particles, moved to HSE06's gap, without excitons, local fields, phonons or spin–orbit coupling", "program": "dft", "known_error": "We have no test on magnets, and in our tests on 54 other crystals with direct gaps over 1.2 eV, it missed the refractive index measured below the gap by 3% on average."}, "notes": ["Spin–orbit coupling, which is left out, may change the gap and this spectrum.", "The onsets share the error of HSE06's gap. We have no test on such magnets, and in our tests on 44 magnetic insulators of 3d metals HSE06 missed the measured gap by 0.7 eV on average.", "The remaining notes are on the crystal's structure and ground state.", "r²SCAN can choose the wrong magnetic order, or give one to a crystal that really has none."], "caution": "Some of these results are doubtful; see the notes after them.", "values": {"refractive_index_at_long_wavelengths": 3.4, "electronic_permittivity": 11.5, "refractive_index_at_589_nm": 3.85, "abbe_number": null, "onset_of_direct_absorption_at_1_per_μm_eV": 1.07, "onset_above_band_gap_eV": 0.22, "onset_of_direct_absorption_at_10_per_μm_eV": 2.4, "direct_absorption_at_589_nm_per_μm": 4.3, "efficiency_of_an_ideal_solar_cell_0.5_μm_thick_by_direct_absorption_percent": 19.7}, "structure": {"cell": {"a": 10.658}, "sites": [["Ga", "4a", 0, 0, 0], ["Mo", "16e", 0.4064, 0.4064, 0.4064], ["Te", "16e", 0.137, 0.137, 0.137], ["S", "16e", 0.6237, 0.6237, 0.6237]], "relaxed_in": "r²SCAN", "starting_structure": "a guess, made by putting other elements into another crystal's structure, and relaxing or resizing it with learned potentials"}, "ground_state": {"method": "r²SCAN", "program": "dft", "energy_above_hull_meV_per_atom": 0, "magnetic_order": "ferromagnetic", "kind_of_order_is_decided_in_this_method": false}, "notes_on_the_results": {"notes": ["Every transition is moved up by 0.62 eV, which makes the least direct gap 1.06 eV, as in HSE06. The band gap in HSE06 is 0.86 eV, and without a phonon or the flip of a spin nothing is absorbed between the two.", "The transition across r²SCAN's least direct gap, at X, is forbidden or nearly so: its Kane energy 2|p|²/m is under 0.01 eV. The first transition at that point whose mean Kane energy is 1 eV or more lies 1.46 eV higher.", "The polarisations' onsets lie close together: their spread, from where one reaches 1 per μm to where all do, is 0.02 eV.", "Up to 8 eV, the mean ε₂, smoothed by 0.1 eV, has peaks of 1.1 at 1.2 eV, 17 at 3.6 eV and 9.7 at 6.6 eV.", "Light of 589 nm lies above the direct gap, so the index there is the real part of a complex one, which we haven't tested and which can change fast with the wavelength. The mean index rises by 0.5127 from 656 to 486 nm, for an Abbe number of 5.6, which doesn't count, since the crystal absorbs at or near those wavelengths.", "Sunlight (AM1.5G) offers 52.2 mA/cm² above the band gap of 0.86 eV, of which a film 500 nm thick on a mirror, with no reflection at its front, absorbs 38.0 by direct transitions. With only the radiative loss of a perfect absorber with that gap, a film's efficiency would be 19.7%. That is as uncertain as the absorption near the edge.", "The shift exceeds the gap that it corrects, so the strength of the absorption near the edge is uncertain. Where that absorption is strong, the index is uncertain too, even at long wavelengths. In a magnet one shift for all transitions is crude, and those within an ion's own shell, which colour many such crystals, are missing. Its magnetic order, with its orbitals, has less symmetry than the given structure, and so adds to any difference between polarisations. Domains, or warmth, would average that part out. If p, d or f levels of Te form a band edge, spin–orbit coupling mixes them, which can brighten a weak or forbidden transition, though not one that parity forbids.", "The order of its spins splits polarisations that the given structure makes alike, so the spread of the onsets is unsure, and the birefringence may owe something to that order.", "HSE06 can hold up moments and open a false gap in a compound of a 4d or 5d metal that is really a metal, as many ruthenates and molybdates are.", "The remaining notes are on the crystal's structure and ground state.", "The magnetic order is undecided, since no other order was obtained on this structure.", "A distortion to a lower symmetry strains the crystal by up to 0.9% and shifts atoms by up to 0.05 Å, which is averaged out in the structure that is given.", "In r²SCAN, a gap as narrow as this crystal's is often half the real one, or less."]}, "run_times": {"this_property": ["HSE06 single point with band energies, 2 runs (13 atoms, 3×3×3 k-mesh, bands at 6 k-points, spin-polarised): 59 to 68 s each on 16 vCPUs (AMD EPYC).", "PBEsol+U single point, 2 runs (13 atoms, 2×2×2 k-mesh, spin-polarised): 7 to 9 s each on 4 vCPUs (AMD EPYC).", "PBEsol+U search for the lowest filling of the orbitals (13 atoms, 2×2×2 k-mesh, spin-polarised, light settings): 3.9 min on 4 vCPUs (AMD EPYC).", "r²SCAN single point with independent-particle optics (13 atoms, 128 k-points, 156 bands, k·p interpolation between the k-points, spin-polarised): 54 s on 16 vCPUs (AMD EPYC).", "r²SCAN single point with independent-particle optics (13 atoms, 128 k-points, 1 k-point for the optics, 37 empty bands, spin-polarised): 51 s on 16 vCPUs (AMD EPYC).", "Together these used 78 vCPU-minutes."]}}